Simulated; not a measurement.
{"material": "amorphous In₆₇Sn₃₃ oxide", "family": "amorphous oxide semiconductors", "design": {"base": "In", "second": "Sn", "second_percent": 33, "third": null, "third_percent": 0, "fourth": null, "fourth_percent": 0}, "nominal_atomic_percent": {"In": 25.14, "O": 62.48, "Sn": 12.38}, "method": "One cell of this glass, which learned potentials quenched from the melt and DFT then relaxed. One cell's values scatter about the glass's. Springs kept the hot anions from pairing. So fast a quench leaves more disorder than a real glass has, and the composition may really crystallise or unmix. VASP then calculated the cells in r²SCAN+rVV10 at one k-point, without spin. A cell counts as relaxed if no force is over 0.15 eV/Å. A learned potential proposes how the ions follow a strain or a field, and directions in which it slides are pinned. That can leave one cell's modulus a fifth too high. The moduli are Voigt's averages, an upper bound. Neighbours are counted within 1.32 times the cation's usual distance to its three nearest anions, and their means are over the cations. The mean bond length averages each kind of bond's median. The formation energy is from the elements' crystals and molecules, whose runs had their own cutoff and k-meshes, with no correction. The electrons' responses are plain r²SCAN's. ε∞ is from our DFT code, by perturbation theory on a 3×3×3 mesh, with the cells as VASP had relaxed them. The ions' part of κ is VASP's, with Born charges from a finite field at one k-point. The spectrum is VASP's, of independent electrons on a 3×3×3 mesh, with the empty bands raised by HSE06's shift. Tauc's line is fitted where α is 30,000 to 200,000 per cm, and no gap is given where it ends well below the cells' lowest transitions. The index is at 633 nm, from our DFT code's ε∞, with that spectrum's dispersion.", "check_against_measurements": {"summary": "Against measurements on dense films and bulk glasses of oxides and oxynitrides, this method's mean error, and its root-mean-square error in a change, were: density 1% low and 5% (45 cases); Young's modulus 18% low and 21% (29 cases); index 1% high and 3% (34 cases); dielectric constant κ 3% low and 37% (76 cases); Tauc gap 13% low and 23% (31 cases, and 1 with no value). Over amorphous materials of all sorts, they were 1% high and 2% for 50 bond lengths, and 1% high and 13% for 53 coordination numbers. No formation energy or thermal conductivity was compared. Those cases had ε∞ from VASP's finite field at one k-point, so the index and κ with our DFT code's ε∞ haven't been compared with measurements.", "properties": {"density": {"bar": "met", "least_change_taken_as_resolved": "12%"}, "Young's modulus": {"bar": "missed, with an error in a change of 21% (23% among films), against a bar of 11% and 64% for predicting no change", "least_change_taken_as_resolved": "26%"}, "refractive index": {"bar": "missed, with an error in a change of 4.1% among films, against a bar of 3.5% and 19% for predicting no change", "least_change_taken_as_resolved": "7%"}, "dielectric constant κ": {"bar": "missed, with an error in a change of 37% (45% among films), against a bar of 15% and 90% for predicting no change", "least_change_taken_as_resolved": "57%"}, "mean bond length": {"bar": "missed, with an error in a change of 2.7% among films, against a bar of 2% and 22% for predicting no change", "least_change_taken_as_resolved": "4%"}, "mean coordination number": {"bar": "missed, with an error in a change of 13% (15% among films), against a bar of 10% and 69% for predicting no change", "least_change_taken_as_resolved": "17%"}}}, "atoms_in_the_cell": {"In": 24, "O": 60, "Sn": 12}, "density_g_per_cm3": 6.736, "youngs_modulus_gpa": 112.461, "mean_coordination": 5.75, "mean_bond_length_angstrom": 2.121, "formation_energy_ev_per_atom": -1.786, "static_dielectric_constant": 15.401, "refractive_index": 2.16, "bulk_modulus_gpa": 117.864, "shear_modulus_gpa": 41.933, "electronic_dielectric_constant": 4.378, "hse06_gap_between_levels_at_gamma_ev": 2.014, "failures": [], "structure_from_the_learned_potential": {"cubic_cell_side_angstrom": 10.829, "positions_angstrom": {"In": [[4.918, 9.729, 9.377], [7.043, 0.256, 6.516], [6.433, 4.067, 2.3], [1.025, 2.651, 9.697], [0.652, 0.418, 1.999], [2.671, 0.905, 6.892], [1.476, 2.977, 4.115], [8.069, 5.938, 5.882], [4.39, 5.112, 10.349], [10.337, 0.203, 4.907], [7.474, 4.016, 8.52], [7.518, 7.213, 9.108], [5.386, 8.444, 4.115], [8.561, 8.483, 4.206], [6.63, 0.297, 2.512], [8.658, 0.937, 9.876], [3.667, 2.093, 0.847], [5.021, 6.907, 7.119], [3.331, 8.468, 1.354], [10.292, 2.712, 6.935], [2.185, 8.366, 5.594], [0.278, 5.92, 3.791], [9.847, 9.227, 7.469], [9.104, 9.428, 1.156]], "O": [[5.875, 10.545, 4.553], [8.185, 7.947, 0.144], [6.897, 7.585, 5.25], [9.203, 4.526, 7.159], [8.615, 9.943, 5.666], [10.613, 6.185, 1.728], [9.961, 9.66, 3.039], [9.597, 6.834, 4.798], [2.242, 1.385, 3.047], [4.007, 2.041, 5.18], [0.97, 4.033, 7.939], [8.945, 1.765, 5.625], [8.789, 5.309, 9.741], [3.458, 5.918, 8.495], [7.544, 5.874, 1.892], [7.421, 4.311, 4.718], [3.74, 9.379, 3.185], [10.308, 10.788, 0.058], [9.18, 7.267, 7.768], [6.035, 8.389, 8.253], [4.745, 1.005, 2.23], [7.832, 0.24, 0.892], [0.393, 9.456, 5.922], [10.315, 1.573, 3.28], [0.809, 6.249, 9.808], [7.156, 8.859, 2.642], [8.47, 3.465, 1.932], [2.607, 3.823, 10.61], [4.843, 4.304, 3.647], [6.852, 5.838, 7.58], [7.118, 2.193, 9.451], [6.486, 2.404, 6.834], [0.512, 8.867, 8.937], [1.476, 9.494, 1.184], [1.75, 1.268, 0.344], [4.094, 7.165, 5.223], [5.183, 0.23, 7.659], [5.048, 3.66, 0.894], [3.295, 8.383, 7.402], [2.028, 4.689, 2.676], [3.331, 2.629, 7.856], [1.419, 0.747, 8.558], [0.955, 1.737, 5.815], [10.433, 4.022, 4.376], [4.68, 4.776, 6.324], [6.875, 2.169, 3.579], [1.916, 7.157, 3.848], [8.365, 10.489, 8.239], [4.425, 0.922, 10.079], [4.847, 6.965, 2.557], [2.238, 4.643, 5.228], [2.985, 9.0, 9.945], [5.271, 9.009, 0.563], [2.94, 10.349, 5.459], [5.381, 3.988, 8.911], [9.902, 2.344, 8.933], [2.988, 6.523, 0.542], [1.127, 6.638, 7.124], [6.017, 6.378, 10.423], [10.821, 3.894, 0.393]], "Sn": [[3.874, 0.432, 3.943], [2.857, 4.474, 7.154], [5.227, 2.044, 8.614], [10.474, 5.732, 8.233], [2.093, 7.515, 8.746], [5.609, 3.309, 5.254], [9.172, 5.041, 0.889], [6.432, 7.468, 1.213], [1.358, 10.287, 10.099], [3.483, 5.769, 3.832], [8.794, 2.9, 3.902], [1.445, 5.266, 0.751]]}}, "structure_relaxed_by_dft": {"cubic_cell_side_angstrom": 10.821, "positions_angstrom": {"In": [[4.913, 9.722, 9.353], [7.054, 0.272, 6.492], [6.428, 4.096, 2.308], [1.012, 2.647, 9.7], [0.634, 0.412, 1.999], [2.655, 0.87, 6.891], [1.521, 2.971, 4.145], [8.06, 5.925, 5.881], [4.391, 5.109, 10.34], [10.326, 0.198, 4.899], [7.463, 4.018, 8.519], [7.517, 7.21, 9.094], [5.391, 8.444, 4.118], [8.56, 8.465, 4.196], [6.606, 0.308, 2.497], [8.644, 0.931, 9.869], [3.678, 2.101, 0.818], [5.023, 6.9, 7.112], [3.327, 8.456, 1.353], [10.28, 2.72, 6.924], [2.175, 8.352, 5.599], [0.29, 5.893, 3.811], [9.839, 9.225, 7.466], [9.101, 9.417, 1.161]], "O": [[5.872, 10.553, 4.547], [8.177, 7.956, 0.127], [6.893, 7.568, 5.244], [9.195, 4.526, 7.155], [8.608, 9.92, 5.654], [10.613, 6.178, 1.743], [9.972, 9.637, 3.042], [9.587, 6.809, 4.786], [2.183, 1.316, 3.114], [3.968, 2.057, 5.151], [0.976, 4.038, 7.933], [8.923, 1.753, 5.635], [8.789, 5.31, 9.736], [3.452, 5.919, 8.481], [7.551, 5.896, 1.893], [7.414, 4.312, 4.699], [3.756, 9.372, 3.168], [10.298, 10.776, 0.051], [9.179, 7.266, 7.759], [6.03, 8.38, 8.246], [4.717, 1.027, 2.232], [7.822, 0.234, 0.891], [0.413, 9.476, 5.938], [10.241, 1.543, 3.258], [0.813, 6.253, 9.803], [7.155, 8.86, 2.637], [8.462, 3.474, 1.937], [2.607, 3.823, 10.59], [4.826, 4.303, 3.634], [6.843, 5.831, 7.577], [7.108, 2.192, 9.448], [6.479, 2.415, 6.823], [0.517, 8.872, 8.93], [1.477, 9.483, 1.192], [1.751, 1.274, 0.368], [4.086, 7.172, 5.224], [5.198, 0.224, 7.636], [5.065, 3.66, 0.887], [3.302, 8.395, 7.41], [2.036, 4.665, 2.676], [3.336, 2.606, 7.832], [1.437, 0.75, 8.573], [0.948, 1.719, 5.825], [10.439, 3.985, 4.398], [4.679, 4.779, 6.298], [6.854, 2.167, 3.583], [1.913, 7.161, 3.83], [8.358, 10.496, 8.219], [4.425, 0.915, 10.061], [4.853, 6.953, 2.556], [2.233, 4.664, 5.237], [2.987, 8.993, 9.947], [5.27, 9.014, 0.557], [2.971, 10.312, 5.467], [5.36, 3.987, 8.892], [9.893, 2.332, 8.924], [2.991, 6.512, 0.551], [1.109, 6.672, 7.108], [6.016, 6.376, 10.411], [10.809, 3.894, 0.391]], "Sn": [[3.862, 0.422, 3.942], [2.875, 4.454, 7.157], [5.227, 2.037, 8.595], [10.472, 5.734, 8.226], [2.094, 7.519, 8.74], [5.596, 3.299, 5.235], [9.169, 5.046, 0.893], [6.429, 7.477, 1.204], [1.36, 10.28, 10.105], [3.486, 5.78, 3.827], [8.784, 2.886, 3.901], [1.446, 5.258, 0.755]]}}, "run_times": ["melt and quench on the learned potential PET-MAD-S 1.6, 2 runs (96 atoms): 6,266 to 13,411 s each on 4 vCPUs (Intel Xeon).", "r²SCAN response to a field in our DFT code, 4 runs (96 to 104 atoms): 28 to 35 s each on one H100."]}